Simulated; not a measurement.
{"formula": "K2CrBr4", "space_group": "P4/mmm", "property": "refractive index and optical absorption", "method": {"name": "r²SCAN+U+rVV10 by independent particles, moved to HSE06's gap, without excitons, local fields, phonons or spin–orbit coupling", "program": "dft", "known_error": "We have no test on magnets, and in our tests on 54 other crystals with direct gaps over 1.2 eV, it missed the refractive index measured below the gap by 3% on average."}, "notes": ["In a magnet one shift for all transitions is crude, and those within an ion's own shell, which colour many such crystals, are missing.", "The onsets share the error of HSE06's gap. In our tests on 44 magnetic insulators of 3d metals, HSE06 missed the measured gap, mostly an edge of absorption, by 0.7 eV on average, and was usually too wide.", "The remaining notes are on the crystal's structure and ground state.", "In our tests on five chlorides and bromides, the gap in r²SCAN with a U was up to 1.5 eV too narrow.", "r²SCAN+U+rVV10 can choose the wrong magnetic order, or give one to a crystal that really has none."], "structure": {"cell": {"a": 7.514, "c": 4.151}, "sites": [["K", "2e", 0, 0.5, 0.5], ["Cr", "1a", 0, 0, 0], ["Br", "4j", 0.2361, 0.2361, 0]], "relaxed_in": "r²SCAN+U+rVV10 (U = 1 eV on Cr)", "starting_structure": "a calculated one, made by putting other elements into a structure from the Materials Project or the Crystallography Open Database and relaxing it with the learned potential PET-OMat"}, "values": {"refractive_index_at_long_wavelengths": 1.69, "electronic_permittivity": 2.85, "refractive_index_at_589_nm": 1.72, "refractive_index_at_589_nm_by_polarisation": {"across c": 1.75, "along c": 1.65}, "birefringence_at_long_wavelengths": 0.088, "birefringence_at_589_nm": 0.098, "abbe_number": 33, "onset_of_direct_absorption_at_1_per_μm_eV": 4.96, "onset_above_band_gap_eV": 0.73, "onset_of_direct_absorption_at_10_per_μm_eV": 5.03, "direct_absorption_at_589_nm_per_μm": 0, "efficiency_of_an_ideal_solar_cell_0.5_μm_thick_by_direct_absorption_percent": 0.0}, "ground_state": {"method": "r²SCAN+U+rVV10", "program": "dft", "energy_above_hull_meV_per_atom": 29, "magnetic_order": "antiferromagnetic"}, "notes_on_the_results": {"notes": ["Every transition is moved up by 1.43 eV, which makes the least direct gap 4.23 eV, as in HSE06. That is also its band gap.", "The transition across r²SCAN+U+rVV10's least direct gap is forbidden or nearly so: its Kane energy 2|p|²/m is under 0.01 eV. The first transition at that point whose mean Kane energy is 1 eV or more lies 1.64 eV higher.", "Direct absorption that is under 1 per μm, but can still matter in a thick piece, begins at the least direct gap of 4.23 eV.", "Some polarisation reaches 1 per μm at 4.91 eV, and at 5.60 eV all of them do, a spread of 0.69 eV. By axis, it is first reached at 4.91 eV across c and 5.60 eV along c.", "Up to 11 eV, the mean ε₂, smoothed by 0.1 eV, has peaks of 1.7 at 5.7 eV, 2.0 at 6.7 eV and 3.9 at 10.3 eV."]}, "run_times": {"this_property": ["HSE06 single point with band energies (14 atoms, 3×3×3 k-mesh, bands at 4 k-points, spin-polarised): 64 s on 16 vCPUs (Intel Xeon).", "r²SCAN+U+rVV10 single point with independent-particle optics (14 atoms, 96 k-points, 48-point k-mesh for the optics, 151 bands, k·p interpolation between the k-points, spin-polarised): 62 s on 16 vCPUs (Intel Xeon).", "r²SCAN+U+rVV10 single point with independent-particle optics (14 atoms, 96 k-points, 1 k-point for the optics, 43 empty bands, spin-polarised): 24 s on 16 vCPUs (Intel Xeon).", "Together these used 40 vCPU-minutes."]}}